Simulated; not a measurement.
{"formula": "Ca3AlTi2Si3O14F", "space_group": "P-1", "property": "refractive index and optical absorption", "method": {"name": "r²SCAN by independent particles, moved to HSE06's gap, without excitons, local fields, phonons or spin–orbit coupling", "program": "dft", "known_error": "In our tests on 54 crystals with direct gaps over 1.2 eV, it missed the refractive index measured below the gap by 3% on average, while Abbe numbers were about a quarter too high, and absorption near the edge was often only half the measured."}, "notes": ["The onsets share the error of HSE06's gap. In our tests on 35 oxides of early transition metals to which it gave over 4 eV, HSE06's gap was always wider than the measured one, mostly an edge of absorption, by 1.0 eV on average.", "Coordinates of k are in the reciprocal axes of the conventional cell.", "The remaining notes are on the crystal's structure and ground state.", "In a wide-gap oxide of Ti, V, Nb, Ta, Mo or W, the gap in r²SCAN is typically 0 to 15% below the measured edge of absorption, by our tests."], "structure": {"cell": {"a": 5.408, "b": 7.008, "c": 14.816, "alpha": 83.62, "beta": 87.16, "gamma": 75.75}, "sites": [["Ca", "2i", 0.1076, 0.4753, 0.7801], ["Ca", "2i", 0.226, 0.1923, 0.5578], ["Ca", "2i", 0.4466, 0.1376, 0.1091], ["Al", "1a", 0, 0, 0], ["Al", "1c", 0, 0.5, 0], ["Ti", "2i", 0.3336, 0.1652, 0.3322], ["Ti", "2i", 0.3337, 0.665, 0.3307], ["Si", "2i", 0.0885, 0.9796, 0.7778], ["Si", "2i", 0.2414, 0.6904, 0.5606], ["Si", "2i", 0.4216, 0.6439, 0.1008], ["O", "2i", 0.0186, 0.181, 0.7073], ["O", "2i", 0.0377, 0.1686, 0.4159], ["O", "2i", 0.1192, 0.0338, 0.8801], ["O", "2i", 0.1214, 0.1525, 0.2248], ["O", "2i", 0.2096, 0.6303, 0.4594], ["O", "2i", 0.2105, 0.5112, 0.0984], ["O", "2i", 0.2371, 0.438, 0.3086], ["O", "2i", 0.2903, 0.483, 0.9228], ["O", "2i", 0.3146, 0.4893, 0.631], ["O", "2i", 0.3367, 0.853, 0.0347], ["O", "2i", 0.3681, 0.84, 0.7532], ["O", "2i", 0.4297, 0.8912, 0.3542], ["O", "2i", 0.452, 0.8223, 0.5624], ["O", "2i", 0.453, 0.6993, 0.2037], ["F", "2i", 0.0863, 0.2276, 0.0239]], "relaxed_in": "r²SCAN", "starting_structure": "a calculated one from the Materials Project"}, "values": {"refractive_index_at_long_wavelengths": 1.85, "electronic_permittivity": 3.41, "refractive_index_at_589_nm": 1.88, "refractive_index_at_589_nm_by_polarisation": {"at 44° from c": 1.84, "at 44° from a": 1.85, "along b": 1.96}, "birefringence_at_long_wavelengths": 0.108, "birefringence_at_589_nm": 0.126, "abbe_number": 32, "onset_of_direct_absorption_at_1_per_μm_eV": 4.87, "onset_above_band_gap_eV": 0.07, "onset_of_direct_absorption_at_10_per_μm_eV": 5.06, "direct_absorption_at_589_nm_per_μm": 0, "efficiency_of_an_ideal_solar_cell_0.5_μm_thick_by_direct_absorption_percent": 0.0}, "ground_state": {"method": "r²SCAN", "program": "dft", "energy_above_hull_meV_per_atom": 4, "magnetic_order": "none"}, "notes_on_the_results": {"notes": ["Every transition is moved up by 1.23 eV, which makes the least direct gap 4.85 eV, as in HSE06. The band gap in HSE06 is 4.80 eV, and without phonons nothing is absorbed between the two. The calculated cell is nearly 3 copies of a smaller one, whose bands it folds together, so the least direct gap here may be an indirect gap of that smaller cell.", "The transition across r²SCAN's least direct gap, at a point near k = (0.11, 0.03, 0.37) in this cell's folded zone, is weak: its Kane energy 2|p|²/m is 0.30 eV, as a mean over polarisations. That is summed over the 2 transitions within about 0.03 eV of the lowest. The first transition at that point whose mean Kane energy is 1 eV or more lies 0.53 eV higher.", "Some polarisation reaches 1 per μm at 4.85 eV, and at 5.01 eV all of them do, a spread of 0.16 eV. The first polarisation lies at 3° from b and the last at 39° from a, 90° apart.", "Up to 12 eV, the mean ε₂, smoothed by 0.1 eV, has peaks of 3.8 at 5.7 eV and 3.5 at 10.8 eV."]}, "run_times": {"this_property": ["HSE06 single point with band energies (48 atoms, 12 k-points, bands at 8 k-points): 44 s on 16 vCPUs (AMD EPYC).", "r²SCAN single point with independent-particle optics (48 atoms, 40 k-points, 20-point k-mesh for the optics, 335 bands, k·p interpolation between the k-points): 95 s on 16 vCPUs (AMD EPYC).", "r²SCAN single point with independent-particle optics (48 atoms, 40 k-points, 1 k-point for the optics, 126 empty bands): 36 s on 16 vCPUs (AMD EPYC).", "Together these used 47 vCPU-minutes."]}}